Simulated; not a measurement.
{"formula": "BaRhCu2", "space_group": "R3m", "property": "Bader charges", "method": {"name": "r²SCAN, with Bader's analysis of the density", "program": "our DFT code", "known_error": "In our tests on over 100 crystals, our DFT code's and VASP's mean charges of an element differed by 0.01 e in the median, and by about 0.3 e at most, in perchlorates, where our DFT code's match a calculation with all the electrons."}, "notes": ["A Bader charge is not an oxidation state: in a salt it's usually smaller, and in an alloy it also counts how the atoms share the space.", "Our own script averages the atoms' charges, and gives any maximum of the density on a bond between two like atoms of a non-metal or metalloid to those atoms.", "Electrons between the atoms, as in an electride, count as an atom's unless the density has a maximum there."], "structure": {"cell": {"a": 4.318, "c": 16.189}, "sites": [["Ba", "3a", 0, 0, 0], ["Rh", "3a", 0, 0, 0.1816], ["Cu", "3a", 0, 0, 0.5025], ["Cu", "3a", 0, 0, 0.8173]], "relaxed_in": "r²SCAN", "starting_structure": "a calculated one from the Alexandria database"}, "values": {"mean_charges_e": {"Ba": 1.22, "Rh": -0.82, "Cu": -0.2}, "mean_basin_volumes_Å3": {"Ba": 28.9, "Rh": 23.2, "Cu": 17.5}}, "ground_state": {"method": "r²SCAN", "program": "our DFT code", "energy_above_hull_meV_per_atom": 0, "magnetic_order": "none"}, "run_times": {"this_property": ["Our DFT code, r²SCAN single point with Bader charges (4 atoms, 2,560 k-points): 38 s on 4 vCPUs (AMD EPYC)."]}}